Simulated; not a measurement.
{"material": "amorphous Al₀.₇Ti₀.₃O₁.₆₅ on monolayer WS₂", "family": "amorphous insulators on monolayer channels", "design": {"channel": "WS2", "host": "Al", "guest": "Ti", "share": 0.3, "nitrogen": 0}, "what": "one periodic stack of amorphous Al₀.₇Ti₀.₃O₁.₆₅ and monolayer WS₂, with two interfaces", "formula": "Al34Ti15W12H8O85S24", "method": "A stack is periodic, with one perfect trigonal prismatic sheet of 12 formula units between the two faces of a film of the insulator. The film was melted and quenched alone by the learned potential PET-MAD, with every mass set to 25 u, and four hydrogens on each face, which extra anions balance (two H₂O in an oxide). Restraints kept it within 21 Å, the anions apart, and each hydrogen on an anion near its face. That potential, with D3's dispersion, laid the sheet on the film and set the stack's height. Then r²SCAN+rVV10 relaxed its atoms for up to about eight steps at Γ, and r²SCAN at one other k-point lined up the sheet and the film's middle by the potentials at their atoms. The insulator's edges are medians over 6 cells of the glass alone, which PET-MAD quenched and r²SCAN relaxed. They are from PBE0 with 1/ε∞ of exact exchange, in one snapshot of PET-MAD's zero-point and 300 K vibrations. The sheet is cut from the 2H crystal, as r²SCAN+rVV10 relaxes that. Its edges are the free sheet's in HSE06, each moved as spin–orbit coupling moves r²SCAN's. The code is our DFT code, but for the crystal, the spin–orbit shifts and the glass's ε∞, which are VASP's.", "check_against_measurements": {"summary": "This method failed its check, against 20 barriers for holes by photoemission on MoS₂ and WS₂ of one or more layers. A change of insulator was 1.31 eV off (root mean square), where 0.5 was allowed and predicting no change gives 1.28. The values were 1.0 eV off, and the worst, one each of TiO₂ and ZnO, 2.5 eV. Three changes of channel on silica were 0.95 eV off, against 0.57. Six conduction edges by internal photoemission were from 0.4 eV too low to 1.4 eV too high. These figures are from before hydrogen was tethered to the anions in the melt. The channel's gap, which the barrier for electrons subtracts, is unchecked, as are the density, the permittivity and the bonds.", "properties": {}}, "caveats": ["The barriers rest on the dipoles of the film's faces, which the potential and the assumed amount of hydrogen set, and the standard errors leave that out. The potential feels no long-range field, and nothing keeps a film unpolarised. So a stack's barriers are for the film's middle, between faces whose own can differ by 2 eV. An insulator that is grown on a sheet may meet it quite differently, and its screening of the sheet's gap isn't included.", "A stack has a gap if r²SCAN gives it over 0.3 eV at its one k-point. The others are averaged in, and the mean is unsound if they are the majority.", "By our own rule, a cell is partly crystallised if its cations' strongest Bragg peak is over half a perfect crystal's. Glassy ones have 0.15 to 0.4 of it, and some lie between.", "The hybrid's gaps of these glasses can miss those of real films by about 2 eV either way. Silica's is 9.9 eV against a measured 8.9 (Afanas'ev and Stesmans, 2000).", "The quick quench leaves defects in some films, such as molecules of water, or silicon with under four anions."], "against_photoemission": "This very pair wasn't compared. In the check's Al₂O₃ on monolayer WS₂, the barrier for holes is 0.32 eV above one group's measured value. This design may miss by another amount.", "this_stack": {"electron_barrier_ev": 0.738, "hole_barrier_ev": 3.215, "r2scan_gap_at_one_k_point_ev": 1.79}, "mean_of_all_stacks": {"electron_barrier_ev": 0.918, "hole_barrier_ev": 3.051, "percent_with_a_gap": 100.0}, "partly_crystallised": false, "strongest_bragg_peak_of_the_cations": 0.164, "closest_pair_across_without_hydrogen": {"atoms": "S–O", "angstrom": 2.94}, "hydrogens_on_no_anion": 0, "oxygens_with_two_or_more_hydrogens": 0, "quench_ps": 13.8, "structure_from_learned_potential": {"lattice_angstrom": [[10.97, 0.0, 0.0], [-5.485, 9.5, 0.0], [0.0, 0.0, 27.509]], "sites_fractional": [["W", 0.1684, 0.65, 0.0536], ["S", 0.8348, 0.3157, 0.9971], ["S", 0.836, 0.3173, 0.1105], ["W", 0.3342, 0.9831, 0.0539], ["S", 0.0018, 0.6503, 0.9967], ["S", 0.0018, 0.6506, 0.1102], ["W", 0.1681, 0.1503, 0.0538], ["S", 0.8354, 0.8169, 0.9969], ["S", 0.8345, 0.8156, 0.1096], ["W", 0.3353, 0.4843, 0.0539], ["S", 0.0012, 0.149, 0.9972], ["S", 0.0014, 0.1502, 0.1103], ["W", 0.5018, 0.817, 0.0538], ["S", 0.1684, 0.483, 0.9968], ["S", 0.1679, 0.4835, 0.1104], ["W", 0.5018, 0.3174, 0.054], ["S", 0.1684, 0.9841, 0.9971], ["S", 0.1674, 0.9837, 0.1104], ["W", 0.6678, 0.6494, 0.0534], ["S", 0.3348, 0.3174, 0.9976], ["S", 0.3348, 0.3172, 0.1106], ["W", 0.8345, 0.983, 0.0538], ["S", 0.5016, 0.6505, 0.9968], ["S", 0.5024, 0.6508, 0.1105], ["W", 0.6691, 0.1497, 0.0543], ["S", 0.3351, 0.8176, 0.997], ["S", 0.3346, 0.8171, 0.1104], ["W", 0.835, 0.4832, 0.0536], ["S", 0.5029, 0.15, 0.9981], ["S", 0.501, 0.1503, 0.1106], ["W", 0.0018, 0.8166, 0.0535], ["S", 0.6678, 0.4825, 0.9967], ["S", 0.6685, 0.4838, 0.1103], ["W", 0.0019, 0.3167, 0.0535], ["S", 0.6688, 0.9837, 0.9972], ["S", 0.6688, 0.9829, 0.1109], ["O", 0.2596, 0.0626, 0.6548], ["Ti", 0.9689, 0.0603, 0.8554], ["Ti", 0.9594, 0.4297, 0.3893], ["Al", 0.6276, 0.4981, 0.6032], ["O", 0.318, 0.8067, 0.5195], ["O", 0.2495, 0.3131, 0.6569], ["O", 0.9478, 0.3757, 0.329], ["Al", 0.6705, 0.6748, 0.5122], ["O", 0.7046, 0.7163, 0.3683], ["O", 0.2336, 0.699, 0.6124], ["Al", 0.0974, 0.7357, 0.4058], ["O", 0.0469, 0.5272, 0.7909], ["O", 0.9028, 0.9413, 0.3181], ["Al", 0.3049, 0.9547, 0.7615], ["O", 0.0303, 0.5898, 0.5435], ["Al", 0.9171, 0.2362, 0.5724], ["Al", 0.9306, 0.9557, 0.5418], ["Al", 0.764, 0.6501, 0.788], ["O", 0.0464, 0.0406, 0.4936], ["O", 0.0259, 0.8029, 0.6628], ["Ti", 0.3232, 0.6553, 0.3964], ["O", 0.4861, 0.0582, 0.7412], ["Al", 0.1391, 0.7715, 0.521], ["Al", 0.086, 0.8694, 0.8195], ["Ti", 0.6887, 0.8624, 0.344], ["O", 0.2283, 0.8316, 0.8175], ["O", 0.9849, 0.2771, 0.7238], ["O", 0.8267, 0.9259, 0.8909], ["Ti", 0.3308, 0.2079, 0.8473], ["O", 0.1278, 0.0341, 0.8489], ["O", 0.619, 0.6442, 0.8177], ["O", 0.6483, 0.1816, 0.6508], ["O", 0.5862, 0.0315, 0.4747], ["O", 0.3649, 0.1246, 0.7946], ["O", 0.9331, 0.177, 0.6325], ["Ti", 0.7523, 0.5903, 0.3934], ["O", 0.6695, 0.474, 0.7608], ["Al", 0.9464, 0.2117, 0.3349], ["O", 0.297, 0.5512, 0.5389], ["O", 0.9075, 0.0599, 0.7963], ["O", 0.7272, 0.5919, 0.4593], ["O", 0.4963, 0.4936, 0.4963], ["O", 0.1924, 0.8887, 0.5708], ["O", 0.6325, 0.4142, 0.3806], ["O", 0.6088, 0.7953, 0.4982], ["Al", 0.3669, 0.2388, 0.6562], ["Al", 0.1295, 0.9375, 0.62], ["O", 0.2263, 0.3319, 0.4541], ["O", 0.0745, 0.788, 0.4661], ["O", 0.7395, 0.2785, 0.7689], ["Al", 0.8837, 0.6311, 0.6762], ["O", 0.3393, 0.6242, 0.7888], ["O", 0.5394, 0.2572, 0.4648], ["Ti", 0.5643, 0.7235, 0.6239], ["Al", 0.4566, 0.0791, 0.4926], ["O", 0.0782, 0.8834, 0.3867], ["Al", 0.1634, 0.5588, 0.572], ["O", 0.6928, 0.4574, 0.5423], ["O", 0.7306, 0.8584, 0.6361], ["Ti", 0.0823, 0.0156, 0.3425], ["O", 0.3787, 0.641, 0.4567], ["O", 0.4042, 0.9588, 0.2945], ["Al", 0.3676, 0.8844, 0.5841], ["O", 0.9058, 0.9611, 0.2063], ["O", 0.0402, 0.2306, 0.8847], ["O", 0.8393, 0.716, 0.7264], ["O", 0.4784, 0.2883, 0.7089], ["O", 0.1024, 0.1045, 0.4089], ["Ti", 0.2298, 0.3035, 0.3828], ["O", 0.3401, 0.3772, 0.8403], ["O", 0.5888, 0.5575, 0.6601], ["O", 0.265, 0.7822, 0.7308], ["O", 0.2729, 0.8043, 0.3807], ["O", 0.305, 0.5007, 0.3686], ["O", 0.8209, 0.0401, 0.551], ["O", 0.5103, 0.8278, 0.3692], ["O", 0.9594, 0.0123, 0.7002], ["O", 0.4489, 0.7088, 0.681], ["O", 0.6655, 0.8622, 0.2807], ["Al", 0.4279, 0.7318, 0.5179], ["O", 0.0097, 0.278, 0.5148], ["O", 0.4171, 0.9184, 0.6492], ["O", 0.5921, 0.6223, 0.5743], ["O", 0.5499, 0.3087, 0.8368], ["O", 0.7915, 0.3028, 0.4224], ["O", 0.1117, 0.2126, 0.3287], ["O", 0.3012, 0.0333, 0.4643], ["Ti", 0.9238, 0.4027, 0.7484], ["Ti", 0.0257, 0.1913, 0.4622], ["O", 0.0646, 0.4038, 0.6029], ["O", 0.8195, 0.0618, 0.4523], ["Al", 0.7024, 0.9797, 0.5013], ["O", 0.9187, 0.5075, 0.7014], ["O", 0.0098, 0.9893, 0.5996], ["Al", 0.3335, 0.4774, 0.4875], ["Al", 0.3517, 0.5811, 0.7256], ["Al", 0.4295, 0.9336, 0.3545], ["O", 0.7726, 0.07, 0.3588], ["Al", 0.1282, 0.9781, 0.4477], ["Al", 0.8947, 0.0059, 0.6405], ["O", 0.1287, 0.9298, 0.7573], ["Al", 0.8419, 0.9696, 0.2612], ["O", 0.925, 0.5958, 0.3843], ["O", 0.8099, 0.55, 0.6198], ["Al", 0.5556, 0.4709, 0.7151], ["O", 0.3581, 0.2514, 0.3768], ["Al", 0.5025, 0.244, 0.3994], ["O", 0.014, 0.2839, 0.4014], ["Ti", 0.1037, 0.3417, 0.6626], ["O", 0.9139, 0.7417, 0.8229], ["O", 0.1953, 0.5242, 0.6924], ["O", 0.7143, 0.014, 0.7132], ["Ti", 0.5642, 0.2585, 0.7689], ["Ti", 0.5746, 0.0343, 0.6883], ["Al", 0.2995, 0.7386, 0.6714], ["Al", 0.6073, 0.4256, 0.4862], ["O", 0.5298, 0.0994, 0.3847], ["Al", 0.4402, 0.5381, 0.8089], ["Al", 0.8822, 0.0919, 0.737], ["Al", 0.8554, 0.4863, 0.5663], ["Al", 0.9968, 0.8804, 0.7157], ["O", 0.5094, 0.3103, 0.61], ["Al", 0.2108, 0.6801, 0.7871], ["O", 0.7904, 0.2995, 0.57], ["O", 0.4843, 0.0726, 0.5578], ["Al", 0.6055, 0.2181, 0.5938], ["O", 0.3586, 0.1681, 0.9083], ["O", 0.8422, 0.7814, 0.5304], ["O", 0.1898, 0.008, 0.2967], ["Ti", 0.7058, 0.1201, 0.4152], ["O", 0.4932, 0.8068, 0.5792], ["O", 0.8881, 0.1498, 0.2706], ["O", 0.1276, 0.5779, 0.4155], ["O", 0.4259, 0.4856, 0.7457], ["H", 0.2703, 0.9929, 0.2907], ["H", 0.9428, 0.2176, 0.246], ["H", 0.8982, 0.8772, 0.1928], ["H", 0.477, 0.9884, 0.2706], ["H", 0.1144, 0.3169, 0.8709], ["H", 0.6097, 0.4052, 0.8468], ["H", 0.4486, 0.1884, 0.9212], ["H", 0.7615, 0.8363, 0.876]]}, "structure_after_r2scan": {"lattice_angstrom": [[10.97, 0.0, 0.0], [-5.485, 9.5, 0.0], [0.0, 0.0, 27.509]], "sites_fractional": [["W", 0.1809, 0.6267, 0.0515], ["S", 0.8479, 0.293, 0.9944], ["S", 0.8483, 0.2936, 0.1085], ["W", 0.3472, 0.9598, 0.0515], ["S", 0.0144, 0.6265, 0.9942], ["S", 0.0142, 0.6265, 0.1084], ["W", 0.1811, 0.1269, 0.0516], ["S", 0.8477, 0.793, 0.9944], ["S", 0.8476, 0.7924, 0.1079], ["W", 0.3476, 0.4607, 0.0521], ["S", 0.0145, 0.1262, 0.9945], ["S", 0.0144, 0.1268, 0.1085], ["W", 0.5148, 0.7939, 0.0516], ["S", 0.1816, 0.4602, 0.9945], ["S", 0.1804, 0.4601, 0.1087], ["W", 0.514, 0.2937, 0.0517], ["S", 0.1809, 0.9603, 0.9943], ["S", 0.1807, 0.9599, 0.1086], ["W", 0.6806, 0.6261, 0.0513], ["S", 0.3473, 0.2953, 0.9952], ["S", 0.3475, 0.2934, 0.109], ["W", 0.8477, 0.96, 0.0515], ["S", 0.5138, 0.6266, 0.9945], ["S", 0.5152, 0.6275, 0.1087], ["W", 0.6817, 0.1265, 0.0517], ["S", 0.3478, 0.7934, 0.9945], ["S", 0.3476, 0.7934, 0.1086], ["W", 0.8476, 0.4599, 0.0513], ["S", 0.5154, 0.1268, 0.9952], ["S", 0.5143, 0.1266, 0.1086], ["W", 0.0148, 0.7933, 0.0513], ["S", 0.6804, 0.4594, 0.9942], ["S", 0.6811, 0.46, 0.1085], ["W", 0.0147, 0.2932, 0.0514], ["S", 0.6814, 0.9601, 0.9944], ["S", 0.6815, 0.96, 0.1088], ["O", 0.2646, 0.0706, 0.6542], ["Ti", 0.9721, 0.0683, 0.8565], ["Ti", 0.9517, 0.435, 0.3913], ["Al", 0.6281, 0.5062, 0.6016], ["O", 0.324, 0.8281, 0.5173], ["O", 0.2481, 0.3191, 0.6567], ["O", 0.9333, 0.3776, 0.331], ["Al", 0.675, 0.6807, 0.5145], ["O", 0.6856, 0.7101, 0.3674], ["O", 0.234, 0.7032, 0.6109], ["Al", 0.0871, 0.741, 0.4056], ["O", 0.0454, 0.5338, 0.7905], ["O", 0.8868, 0.9458, 0.32], ["Al", 0.3032, 0.9597, 0.7605], ["O", 0.0312, 0.5954, 0.5422], ["Al", 0.9149, 0.2446, 0.5732], ["Al", 0.935, 0.9674, 0.5433], ["Al", 0.7636, 0.6557, 0.7877], ["O", 0.0499, 0.0506, 0.4944], ["O", 0.0242, 0.8103, 0.6623], ["Ti", 0.3145, 0.6626, 0.3959], ["O", 0.4859, 0.0626, 0.7415], ["Al", 0.1378, 0.7772, 0.5221], ["Al", 0.0862, 0.8759, 0.8195], ["Ti", 0.6769, 0.8642, 0.3461], ["O", 0.2299, 0.8399, 0.817], ["O", 0.9863, 0.2835, 0.724], ["O", 0.8328, 0.9305, 0.8917], ["Ti", 0.3332, 0.2109, 0.8466], ["O", 0.1301, 0.0418, 0.8479], ["O", 0.6188, 0.6518, 0.8162], ["O", 0.6457, 0.1856, 0.6518], ["O", 0.5819, 0.0303, 0.4769], ["O", 0.3625, 0.1333, 0.7914], ["O", 0.9291, 0.184, 0.6333], ["Ti", 0.7387, 0.5935, 0.397], ["O", 0.6688, 0.4787, 0.7608], ["Al", 0.9336, 0.2147, 0.336], ["O", 0.2983, 0.5621, 0.5368], ["O", 0.9091, 0.0661, 0.7972], ["O", 0.7472, 0.6278, 0.4605], ["O", 0.5025, 0.5047, 0.4927], ["O", 0.1905, 0.8947, 0.5713], ["O", 0.6012, 0.4129, 0.4093], ["O", 0.6115, 0.8014, 0.4989], ["Al", 0.3686, 0.2474, 0.6551], ["Al", 0.1305, 0.9467, 0.6206], ["O", 0.2259, 0.3416, 0.4536], ["O", 0.0857, 0.8071, 0.4668], ["O", 0.7409, 0.2834, 0.7673], ["Al", 0.8834, 0.6367, 0.6752], ["O", 0.3371, 0.6278, 0.7888], ["O", 0.5359, 0.2513, 0.4785], ["Ti", 0.5628, 0.7296, 0.6239], ["Al", 0.4471, 0.0687, 0.497], ["O", 0.064, 0.8874, 0.3876], ["Al", 0.1625, 0.5612, 0.571], ["O", 0.7006, 0.4834, 0.538], ["O", 0.7296, 0.8654, 0.6357], ["Ti", 0.0679, 0.0206, 0.3432], ["O", 0.3782, 0.6526, 0.4554], ["O", 0.3997, 0.9774, 0.2975], ["Al", 0.3677, 0.8887, 0.5859], ["O", 0.879, 0.9514, 0.2073], ["O", 0.0457, 0.2388, 0.8854], ["O", 0.8371, 0.7191, 0.7257], ["O", 0.4809, 0.2964, 0.7073], ["O", 0.0946, 0.1116, 0.4091], ["Ti", 0.223, 0.3113, 0.3821], ["O", 0.344, 0.3816, 0.8408], ["O", 0.5898, 0.5639, 0.6594], ["O", 0.2633, 0.7864, 0.7306], ["O", 0.262, 0.8106, 0.3795], ["O", 0.2929, 0.5076, 0.3675], ["O", 0.8229, 0.0492, 0.5517], ["O", 0.5002, 0.8356, 0.3713], ["O", 0.9573, 0.0177, 0.7008], ["O", 0.4476, 0.7122, 0.6807], ["O", 0.6485, 0.8629, 0.2839], ["Al", 0.4303, 0.7441, 0.5165], ["O", 0.0088, 0.288, 0.5156], ["O", 0.4134, 0.9201, 0.6504], ["O", 0.5845, 0.6258, 0.5742], ["O", 0.5521, 0.3069, 0.8356], ["O", 0.7875, 0.311, 0.4259], ["O", 0.099, 0.2157, 0.3292], ["O", 0.3131, 0.0604, 0.4543], ["Ti", 0.9238, 0.4097, 0.7477], ["Ti", 0.0242, 0.2017, 0.4627], ["O", 0.0634, 0.4098, 0.6032], ["O", 0.819, 0.0724, 0.4534], ["Al", 0.7043, 0.9851, 0.5023], ["O", 0.9203, 0.5136, 0.6998], ["O", 0.0144, 0.0042, 0.6009], ["Al", 0.3395, 0.4891, 0.4856], ["Al", 0.3507, 0.5855, 0.7257], ["Al", 0.4231, 0.9441, 0.3568], ["O", 0.7618, 0.0757, 0.3616], ["Al", 0.1242, 0.987, 0.4468], ["Al", 0.8934, 0.0134, 0.6412], ["O", 0.1262, 0.9336, 0.7568], ["Al", 0.8236, 0.9692, 0.2623], ["O", 0.9108, 0.5971, 0.3857], ["O", 0.8091, 0.5552, 0.6188], ["Al", 0.5568, 0.4787, 0.7149], ["O", 0.3494, 0.2564, 0.3774], ["Al", 0.4535, 0.2149, 0.4168], ["O", 0.0106, 0.2925, 0.4022], ["Ti", 0.1022, 0.3472, 0.6629], ["O", 0.9142, 0.7473, 0.8223], ["O", 0.1948, 0.5317, 0.6921], ["O", 0.7144, 0.0194, 0.7143], ["Ti", 0.5639, 0.263, 0.7672], ["Ti", 0.5733, 0.0364, 0.6886], ["Al", 0.2947, 0.739, 0.6712], ["Al", 0.6145, 0.4358, 0.4789], ["O", 0.5213, 0.1063, 0.3899], ["Al", 0.4397, 0.5425, 0.809], ["Al", 0.8824, 0.0989, 0.7382], ["Al", 0.853, 0.495, 0.5642], ["Al", 0.9929, 0.8845, 0.7159], ["O", 0.5115, 0.3186, 0.6085], ["Al", 0.2102, 0.6863, 0.7874], ["O", 0.7864, 0.3076, 0.5699], ["O", 0.4794, 0.0722, 0.5615], ["Al", 0.6033, 0.2223, 0.5948], ["O", 0.3672, 0.1614, 0.9054], ["O", 0.8439, 0.7919, 0.5361], ["O", 0.1711, 0.0064, 0.2971], ["Ti", 0.6972, 0.1275, 0.4178], ["O", 0.4924, 0.8145, 0.5786], ["O", 0.8731, 0.1503, 0.2722], ["O", 0.1193, 0.5866, 0.4169], ["O", 0.425, 0.4901, 0.7456], ["H", 0.2552, 0.9957, 0.2931], ["H", 0.9153, 0.2184, 0.2466], ["H", 0.8596, 0.8659, 0.1914], ["H", 0.4742, 0.033, 0.2752], ["H", 0.1221, 0.3249, 0.8723], ["H", 0.614, 0.4014, 0.847], ["H", 0.4561, 0.1707, 0.9151], ["H", 0.7671, 0.8414, 0.8765]]}, "definitions": "The barrier for holes is the channel's valence edge less the insulator's, and that for electrons is the insulator's conduction edge less the channel's. By our own rule, the glass's valence edge passes over one filled level for every 20 anions, which in oxides usually puts it 0.2 to 0.7 eV under the highest, and with nitrogen can put it further. Its conduction edge passes over up to as many empty levels that are spread over fewer than ten atoms.", "run_times": ["r²SCAN and HSE06 on the channel in our DFT code, 2 runs (3 to 12 atoms): 22 to 28 s each on 16 vCPUs (AMD EPYC, Intel Xeon).", "melt, quench and vibrations of the glass with PET-MAD, 6 runs (114 atoms): 2,612 to 3,048 s each on 4 vCPUs (AMD EPYC).", "r²SCAN relaxation of the glass in our DFT code, 6 runs (114 atoms): 104 to 600 s each on 16 vCPUs (AMD EPYC, Intel Xeon).", "levels of the glass in our DFT code, once with HSE06 and twice with dielectric-dependent PBE0, 6 runs (114 atoms): 201 to 953 s each on 16 vCPUs (AMD EPYC).", "melt and quench of the film with PET-MAD, 16 runs (142 atoms): 2,264 to 2,552 s each on 4 vCPUs (AMD EPYC).", "relaxation of the sheet on the film with PET-MAD and D3, 16 runs (178 atoms): 269 to 775 s each on 4 vCPUs (AMD EPYC, Intel Xeon).", "r²SCAN+rVV10 relaxation of the stack in our DFT code, 16 runs (178 atoms): 60 to 148 s each on 16 vCPUs (AMD EPYC, Intel Xeon)."]}